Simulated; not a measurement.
{"formula": "Ca3Al2Ge2", "space_group": "C2/m", "property": "electric field gradients and quadrupole couplings", "method": {"name": "r²SCAN", "program": "dft", "known_error": "In our tests on 74 crystals, 83 quadrupole couplings of various elements lay typically 10% from the measured ones, and within 25% four times in five, though small ones can be far off."}, "notes": ["The gradients are for atoms at rest. Vzz is the tensor's principal value of largest size. A coupling is the size of eQVzz/h, for the isotope's tabulated quadrupole moment Q (Stone, IAEA, INDC(NDS)-0833, 2021). A site's number counts its element's sites in the structure's order."], "caution": "Some of these results are doubtful; see the notes after them.", "structure": {"cell": {"a": 11.106, "b": 4.465, "c": 7.791, "beta": 114.75}, "sites": [["Ca", "2a", 0, 0, 0], ["Ca", "4i", 0.1762, 0, 0.6224], ["Al", "4i", 0.3102, 0, 0.0692], ["Ge", "4i", 0.4696, 0, 0.652]], "relaxed_in": "r²SCAN", "starting_structure": "a calculated one from the Alexandria database"}, "values": {"sites": {"Ca1": {"Vzz_1e21_V_per_m2": -1.57, "asymmetry": 0.81, "isotope": "43Ca", "quadrupole_coupling_size_MHz": 1.55, "highest_NQR_line_MHz": 0.308}, "Ca2": {"Vzz_1e21_V_per_m2": -1.48, "asymmetry": 0.23, "isotope": "43Ca", "quadrupole_coupling_size_MHz": 1.46, "highest_NQR_line_MHz": 0.31}, "Al": {"Vzz_1e21_V_per_m2": 1.19, "asymmetry": 0.22, "Vzz_axis": "at 87° to its shortest bond (to Ge)", "isotope": "27Al", "quadrupole_coupling_size_MHz": 4.22, "highest_NQR_line_MHz": 1.25}, "Ge": {"Vzz_1e21_V_per_m2": 11.6, "asymmetry": 0.0, "isotope": "73Ge", "quadrupole_coupling_size_MHz": 54.9, "highest_NQR_line_MHz": 9.15}}}, "ground_state": {"method": "r²SCAN", "program": "dft", "energy_above_hull_meV_per_atom": 85, "magnetic_order": "none"}, "notes_on_the_results": {"notes": ["By Löwdin's projections, Al's p orbital along the axis of Vzz holds 0.90 electrons, and the two across it 0.79 each on average. These counts move charge from anions to cations, so they compare only between sites with like neighbours, and to about 0.03 electron. In our tests an imbalance of under 0.2 electron followed the gradient poorly.", "At Ca1, Ca2 and Ge, a coarser mesh of k-points may change the gradient by up to a quarter, or by 0.04 × 10²¹ V/m² where it is small.", "Where the asymmetry is near 1, Vzz's sign and axis say little.", "The remaining notes are on the crystal's structure and ground state.", "The crystal lies 85 meV per atom above another structure of this formula, one from the Materials Project in space group Immm."]}, "run_times": {"this_property": ["r²SCAN single point with electric field gradients, 2 runs (7 atoms): 7 s (1,152 k-points) and 22 s (2,304 k-points) on 16 vCPUs.", "r²SCAN single point (7 atoms, 525 k-points): 18 s on 16 vCPUs (Intel Xeon).", "Together these used 13 vCPU-minutes."]}}